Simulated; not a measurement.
{"material": "amorphous SiO₂/largely crystalline HfO₂ with an oxide layer of 50% Pr and 50% W", "family": "dipole layers between amorphous silica and largely crystalline hafnia", "design": {"dopant": "Pr", "codopant": "W", "share": 50}, "added_cations_1e14_per_cm2": {"Pr": 3.63, "W": 3.63}, "method": "Learned potentials made this structure. NEP89 quenched the two films, and PET-MAD relaxed them, and then, with every mass set to 25 u, melted the middle of the stack at 5000 K, held it at 3200 K for 4.5 ps, cooled it to 1400 K in 9 ps and then to 100 K, and relaxed it. r²SCAN in our DFT code at 500 eV (PAW, Γ point, dipole correction) then relaxed it for up to 12 steps, towards 0.12 eV/Å. Atoms tagged 0 stayed where the potentials put them, and those tagged 2 moved as one body. The undoped stacks' and crystalline oxides' values were calculated beforehand in our DFT code, with the same PAW files. A threshold shift is the vacuum step of a blank, which is the same stack with a layer of HfO₂, less this stack's. The learned potential is poor for open 4f shells, so it melted La in place of Pr, and only the DFT relaxation tells the two apart. There Pr is trivalent, with its 4f electrons held in the core, so their levels are left out of the gap.", "check_against_measurements": "This method missed its check: for six elements, differences between mean shifts were 0.32 V off, where 0.25 was allowed and predicting no change gives 0.44. That supports a large change's direction, and not its size. The other quantities are unchecked. No measured shift was compared for Pr. No measured shift was compared for W.", "limits": "There is no silicon channel, gate metal or fixed charge, and the layer was put at the interface by hand. The potentials have no explicit long-range electrostatics. PET-MAD's energies favour large dipoles more than r²SCAN's do, so it probably exaggerates differences between layers. The slab's free faces can set its gap. The melt's height is fixed by an assumed volume for each oxide, which the added thickness mostly repeats.", "note": "This is one small glass. Its step scatters from glass to glass by 0.6 to 1.2 V, depending on the layer, so only the mean of many is a prediction. A state's shares are as our DFT code divides it among the atoms, and another division would give other shares.", "caution": "Some of these results are doubtful; see the notes after them.", "zero_of_the_shifts": "The blank only adds HfO₂ to HfO₂, which should shift nothing, yet its vacuum step lies 0.26 ± 0.05 V from that of the stack with no layer, for an unknown cause. So the zero of these shifts is unsure by about that much, and those from the blank were mostly more negative than the measured ones.", "threshold_shift_of_all_cells_V": {"mean": -0.408, "standard_error": 0.081, "cells": 127, "mean_from_the_stack_with_no_layer": -0.145}, "r2SCAN": {"vacuum_step_hafnia_less_silica_eV": -1.928, "slab_gap_eV": 3.179, "highest_filled_state_shares": {"Si": 0.03, "O": 0.95, "Hf": 0.0, "W": 0.0, "Pr": 0.02}, "lowest_empty_state_shares": {"Si": 0.01, "O": 0.41, "Hf": 0.0, "W": 0.57, "Pr": 0.01}, "threshold_shift_V": 0.42, "largest_force_left_eV_per_angstrom": 0.172, "dopants": {"Pr": {"effective_coordination_number": 5.5, "oxygen_bond_angstrom": 2.435, "share_of_its_oxygens_on_Si": 0.4, "share_of_its_oxygens_on_Hf": 0.4}, "W": {"effective_coordination_number": 4.39, "oxygen_bond_angstrom": 1.827, "share_of_its_oxygens_on_Si": 0.39, "share_of_its_oxygens_on_Hf": 0.28}}, "Si_O_Si_bridges": 41, "oxygens_on_one_Si": 14, "O_O_bonds": 0}, "structure_from_the_learned_potentials": {"cell_angstrom": [10.5, 10.5, 30.0], "elements": "Si O O O O O O Si O Si O O Si O Si Si O O O O O O O Si O Si Si Si O Si O O Si O Si O O O Si Si O O O O O O Si Si O O O O O O Si Si O O O O O Si Si O O O O Si O Si O Si O Hf Hf O Hf Hf Hf O O Hf Hf O O Hf Hf O Hf O O O O O O O Hf O Hf Hf O O O Hf O O O O O O Hf O O Hf O O O Hf O O O Hf O O O Hf O Hf O O O O O O O Hf Hf O Hf Hf O O O O O O O W Pr O O O O O Pr Pr Pr W O O O O W O O O O O O W", "tags": "00010101010100010110011010101001110000010110100111100011001011001011111012222121222122121121212221111221221122111111122222211221112121211221211111111111111111111111111111", "positions_angstrom": [[4.192, 7.309, 6.213], [10.113, 2.678, 6.889], [5.676, 0.878, 5.091], [4.671, 5.512, 12.523], [7.445, 2.252, 6.596], [3.325, 7.574, 12.046], [2.158, 2.069, 6.368], [5.666, 9.807, 11.058], [2.629, 6.923, 5.986], [1.74, 1.263, 12.199], [1.363, 6.406, 8.314], [2.31, 5.62, 10.754], [7.486, 5.762, 8.547], [6.693, 7.176, 8.434], [5.198, 10.013, 5.91], [8.325, 9.247, 10.349], [8.448, 8.192, 6.346], [7.587, 5.41, 10.098], [8.474, 5.127, 12.539], [10.499, 6.681, 5.946], [5.989, 3.708, 5.223], [3.984, 2.994, 10.014], [1.259, 8.031, 10.208], [3.377, 1.341, 7.163], [9.838, 9.716, 10.838], [1.363, 6.176, 6.686], [9.286, 1.077, 13.022], [5.959, 2.256, 5.973], [7.185, 10.326, 10.781], [1.162, 3.162, 7.049], [6.44, 9.789, 6.931], [9.223, 3.58, 10.371], [1.14, 6.432, 9.919], [7.957, 7.877, 11.092], [8.837, 1.728, 7.194], [5.156, 6.067, 5.854], [8.263, 9.516, 8.75], [6.666, 4.734, 7.593], [5.213, 7.354, 9.051], [8.119, 6.895, 16.103], [4.788, 8.552, 5.307], [6.662, 2.575, 10.119], [4.71, 6.199, 10.033], [4.737, 2.256, 7.073], [8.575, 1.658, 11.723], [1.644, 3.34, 8.605], [6.424, 5.077, 5.999], [8.26, 2.285, 10.236], [4.816, 0.687, 10.865], [0.745, 8.229, 12.745], [2.992, 1.803, 13.058], [8.926, 6.031, 7.864], [8.643, 1.626, 8.801], [3.774, 10.405, 6.579], [5.224, 2.257, 10.777], [8.93, 5.055, 10.98], [4.245, 7.67, 7.811], [7.83, 5.786, 5.499], [5.206, 8.73, 9.928], [1.404, 4.589, 6.363], [4.284, 7.76, 14.784], [0.735, 9.072, 11.308], [8.938, 6.659, 6.353], [8.978, 0.225, 6.581], [0.365, 1.424, 13.042], [2.813, 1.052, 8.66], [10.232, 5.92, 10.524], [2.529, 2.391, 9.572], [1.62, 2.16, 10.866], [3.757, 6.088, 11.359], [5.341, 2.821, 12.295], [8.029, 9.513, 7.139], [1.999, 6.597, 14.576], [9.528, 1.443, 24.482], [4.28, 9.277, 23.381], [0.782, 7.838, 24.906], [6.029, 1.442, 24.483], [0.801, 3.216, 19.517], [9.528, 6.693, 24.481], [5.521, 1.424, 18.913], [2.53, 8.16, 23.089], [7.778, 9.28, 23.384], [2.53, 6.69, 24.478], [9.286, 9.392, 19.248], [0.776, 5.397, 24.848], [0.779, 4.026, 23.38], [7.593, 8.207, 19.336], [7.774, 5.399, 24.855], [2.682, 0.254, 20.774], [2.488, 4.325, 19.16], [7.78, 2.592, 24.908], [7.628, 1.5, 20.597], [6.03, 2.912, 23.093], [4.477, 3.244, 17.384], [7.78, 7.841, 24.909], [4.278, 7.838, 24.907], [7.778, 4.029, 23.383], [4.486, 7.784, 17.321], [7.892, 3.04, 19.297], [2.561, 5.73, 20.689], [6.005, 9.412, 19.23], [2.529, 2.91, 23.088], [4.277, 2.589, 24.907], [4.333, 8.098, 19.497], [7.774, 0.15, 24.857], [9.517, 0.19, 22.898], [4.29, 6.783, 21.076], [4.337, 10.458, 16.744], [0.782, 2.588, 24.906], [2.525, 0.186, 22.896], [9.516, 5.569, 20.849], [7.683, 9.509, 21.246], [2.799, 9.537, 19.222], [6.03, 5.539, 20.767], [9.87, 1.803, 19.556], [0.645, 6.688, 20.588], [8.966, 10.006, 13.384], [0.78, 9.276, 23.38], [9.528, 8.164, 23.093], [6.024, 0.189, 22.897], [0.776, 0.147, 24.85], [4.279, 4.027, 23.38], [2.526, 5.435, 22.896], [7.452, 2.713, 17.374], [4.323, 9.471, 21.242], [6.029, 6.69, 24.482], [6.023, 5.438, 22.895], [5.944, 0.347, 20.704], [9.225, 5.819, 15.667], [0.766, 9.951, 21.125], [4.28, 0.147, 24.852], [7.841, 4.258, 21.232], [6.03, 8.163, 23.094], [4.215, 4.292, 21.156], [9.517, 5.439, 22.896], [5.711, 1.697, 16.948], [4.191, 2.991, 19.468], [9.529, 2.914, 23.093], [2.529, 1.44, 24.48], [9.346, 0.205, 20.73], [4.279, 5.396, 24.851], [9.549, 4.379, 19.151], [6.072, 4.016, 19.446], [0.768, 4.13, 21.245], [8.312, 7.453, 17.612], [2.012, 8.636, 16.728], [2.245, 1.821, 19.555], [3.661, 8.927, 16.16], [0.877, 8.345, 18.718], [5.989, 6.824, 19.214], [6.723, 6.151, 15.668], [8.062, 8.27, 15.106], [2.636, 9.525, 14.44], [8.647, 1.618, 14.453], [6.618, 7.148, 12.808], [4.513, 5.462, 16.05], [8.115, 4.101, 14.693], [2.387, 7.943, 13.583], [3.228, 3.959, 14.698], [7.094, 0.202, 16.194], [4.303, 1.556, 21.032], [4.886, 1.559, 14.978], [8.488, 10.113, 15.253], [5.64, 9.109, 12.501], [1.827, 10.23, 11.644], [9.845, 10.091, 16.285], [7.978, 6.796, 20.731], [2.727, 6.924, 19.08], [5.797, 3.914, 14.668], [4.381, 2.863, 13.908]]}, "structure_after_r2SCAN": {"cell_angstrom": [10.5, 10.5, 30.0], "elements": "Si O O O O O O Si O Si O O Si O Si Si O O O O O O O Si O Si Si Si O Si O O Si O Si O O O Si Si O O O O O O Si Si O O O O O O Si Si O O O O O Si Si O O O O Si O Si O Si O Hf Hf O Hf Hf Hf O O Hf Hf O O Hf Hf O Hf O O O O O O O Hf O Hf Hf O O O Hf O O O O O O Hf O O Hf O O O Hf O O O Hf O O O Hf O Hf O O O O O O O Hf Hf O Hf Hf O O O O O O O W Pr O O O O O Pr Pr Pr W O O O O W O O O O O O W", "tags": "00010101010100010110011010101001110000010110100111100011001011001011111012222121222122121121212221111221221122111111122222211221112121211221211111111111111111111111111111", "positions_angstrom": [[4.192, 7.309, 6.213], [10.113, 2.678, 6.889], [5.676, 0.878, 5.091], [4.548, 5.693, 12.694], [7.445, 2.252, 6.596], [3.249, 7.729, 11.922], [2.158, 2.069, 6.368], [5.648, 9.782, 11.055], [2.629, 6.923, 5.986], [1.595, 1.171, 12.077], [1.363, 6.406, 8.314], [2.322, 5.671, 10.76], [7.486, 5.762, 8.547], [6.693, 7.176, 8.434], [5.198, 10.013, 5.91], [8.317, 9.27, 10.33], [8.448, 8.192, 6.346], [7.579, 5.406, 10.1], [8.4, 5.065, 12.538], [10.499, 6.681, 5.946], [5.989, 3.708, 5.223], [3.901, 2.968, 10.094], [1.11, 8.011, 10.142], [3.377, 1.341, 7.163], [9.799, 9.827, 10.812], [1.363, 6.176, 6.686], [9.189, 1.04, 12.982], [5.959, 2.256, 5.973], [7.16, 10.313, 10.772], [1.162, 3.162, 7.049], [6.44, 9.789, 6.931], [9.184, 3.551, 10.358], [1.104, 6.403, 9.91], [8.061, 7.865, 11.025], [8.837, 1.728, 7.194], [5.156, 6.067, 5.854], [8.263, 9.516, 8.75], [6.666, 4.734, 7.593], [5.213, 7.354, 9.051], [7.847, 6.817, 15.89], [4.788, 8.552, 5.307], [6.598, 2.568, 10.1], [4.773, 6.244, 10.14], [4.737, 2.256, 7.073], [8.461, 1.681, 11.728], [1.644, 3.34, 8.605], [6.424, 5.077, 5.999], [8.202, 2.278, 10.216], [4.804, 0.675, 10.919], [0.601, 8.195, 12.672], [2.896, 1.712, 12.836], [8.926, 6.031, 7.864], [8.643, 1.626, 8.801], [3.774, 10.405, 6.579], [5.182, 2.242, 10.796], [8.904, 5.009, 10.995], [4.245, 7.67, 7.811], [7.83, 5.786, 5.499], [5.196, 8.76, 9.877], [1.404, 4.589, 6.363], [4.062, 7.948, 14.616], [0.624, 9.044, 11.248], [8.938, 6.659, 6.353], [8.978, 0.225, 6.581], [0.277, 1.334, 12.99], [2.813, 1.052, 8.66], [10.239, 5.832, 10.551], [2.478, 2.364, 9.568], [1.446, 2.063, 10.757], [3.729, 6.198, 11.399], [5.299, 2.865, 12.311], [8.029, 9.513, 7.139], [1.974, 6.552, 14.359], [9.06, 1.277, 24.228], [3.813, 9.11, 23.127], [0.314, 7.671, 24.651], [5.561, 1.275, 24.228], [0.304, 3.091, 19.209], [9.06, 6.526, 24.227], [5.552, 1.499, 18.702], [2.062, 7.994, 22.834], [7.31, 9.113, 23.13], [2.062, 6.523, 24.224], [8.831, 9.24, 19.024], [0.308, 5.23, 24.593], [0.312, 3.86, 23.125], [7.119, 8.095, 19.13], [7.306, 5.233, 24.6], [2.231, 0.136, 20.53], [2.022, 4.195, 18.929], [7.312, 2.425, 24.654], [7.253, 1.365, 20.57], [5.562, 2.746, 22.839], [3.957, 2.974, 17.203], [7.313, 7.674, 24.654], [3.811, 7.671, 24.653], [7.31, 3.863, 23.128], [4.028, 7.668, 17.089], [7.318, 2.844, 19.113], [2.077, 5.584, 20.435], [5.544, 9.324, 18.984], [2.062, 2.743, 22.833], [3.809, 2.422, 24.652], [3.864, 7.977, 19.294], [7.307, -0.016, 24.603], [9.05, 0.024, 22.643], [3.808, 6.637, 20.857], [4.051, 10.432, 16.812], [0.314, 2.422, 24.652], [2.057, 0.019, 22.642], [9.038, 5.387, 20.577], [7.226, 9.336, 20.999], [2.374, 9.451, 18.994], [5.56, 5.437, 20.528], [9.409, 1.638, 19.322], [0.143, 6.536, 20.307], [8.843, 9.978, 13.314], [0.312, 9.11, 23.126], [9.06, 7.998, 22.839], [5.557, 0.023, 22.642], [0.308, -0.019, 24.595], [3.811, 3.861, 23.126], [2.058, 5.269, 22.641], [7.181, 2.794, 17.061], [3.877, 9.338, 21.014], [5.562, 6.523, 24.227], [5.556, 5.272, 22.641], [5.559, 0.22, 20.452], [8.99, 5.715, 15.703], [0.324, 9.765, 20.863], [3.812, -0.02, 24.598], [7.349, 4.087, 20.98], [5.562, 7.996, 22.839], [3.75, 4.14, 20.917], [9.049, 5.273, 22.642], [5.423, 1.77, 16.65], [3.737, 2.878, 19.2], [9.061, 2.747, 22.839], [2.062, 1.274, 24.225], [8.912, 0.06, 20.494], [3.811, 5.229, 24.597], [9.044, 4.214, 18.902], [5.587, 3.996, 19.157], [0.279, 3.956, 20.98], [7.777, 7.357, 17.396], [1.631, 8.735, 16.572], [1.75, 1.708, 19.368], [3.308, 9.008, 16.078], [0.438, 8.288, 18.532], [5.513, 6.757, 19.016], [6.532, 6.104, 15.162], [7.935, 8.199, 14.918], [2.377, 9.607, 14.334], [8.565, 1.57, 14.424], [6.75, 7.099, 12.723], [4.2, 5.643, 15.367], [7.899, 3.949, 14.77], [2.291, 8.008, 13.462], [3.024, 3.822, 14.439], [6.836, 0.166, 15.979], [3.902, 1.387, 20.641], [4.51, 1.215, 14.804], [8.286, 10.066, 15.156], [5.65, 9.04, 12.466], [1.78, 10.136, 11.592], [9.561, 10.03, 16.289], [7.509, 6.63, 20.48], [2.25, 6.829, 18.876], [5.567, 3.512, 14.904], [4.197, 2.65, 13.817]]}, "notes_on_the_results": {"known_limit": "Where our DFT code holds a lanthanide's 4f shell in the core, it uses pslibrary's PAW files with an added f projector. That projector was set by agreement with VASP, so a repeat in VASP isn't wholly independent. "}, "run_times": ["melt and quench of 2 cells with the learned potential PET-MAD, 64 runs (170 atoms): 2,576 to 5,684 s each on 4 vCPUs (AMD EPYC, Intel Xeon).", "r²SCAN relaxation in our DFT code, 128 runs (170 atoms): 158 to 1,750 s each on 16 vCPUs (AMD EPYC, Intel Xeon).", "HSE06 single point in our DFT code, 4 runs (170 atoms): 580 to 999 s each on 16 vCPUs (AMD EPYC, Intel Xeon)."]}